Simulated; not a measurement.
{"formula": "RhGeO4", "space_group": "Cmmm", "property": "optical response and colour of a metal", "method": {"name": "r²SCAN", "program": "dft", "known_error": "In our tests on 21 metals, its reflectance near 633 nm missed the measured one by 4 percentage points in the median, but by 19 to 28 in copper, TiN and AuAl₂, and in an earlier test by 38 in VN."}, "notes": ["The spectrum is that of independent particles, without local fields or spin–orbit coupling. The free electrons' damping isn't calculated, but taken as 0.1 eV. The transitions between bands are smeared by 0.1 eV, and their lifetimes, which would smooth peaks and dips, are left out.", "A reflectance is a flat surface's at normal incidence, and the colour is that of its mirror reflection in daylight. They and ε are means over polarisations. The film is free-standing and has that mean ε, and the sunlight is AM1.5G. The sphere is far smaller than the wavelength, and a value for a range is a mean over photon energy.", "These are the figures of the magnetic order that is given, and can change much with that order. The plasma energy and colour can be far off if the moments are false.", "The remaining notes are on the crystal's structure and ground state.", "Without a U, r²SCAN can turn an insulating oxide or halide with moments into a metal.", "r²SCAN can give a metal moments that are too large, or that the real one lacks, and can choose the wrong order."], "caution": "Some of these results are doubtful; see the notes after them.", "values": {"unscreened_plasma_energy_of_free_electrons_eV": null, "polarisation_of_plasmon_and_onset": "none, as they are those of the mean ε", "lowest_plasmon_eV": null, "interband_onset_eV": null, "reflectance_percent": {"450 nm": 21, "550 nm": 18, "633 nm": 19, "650 nm": 19}, "permittivity_at_633_nm": {"ε1": 5.9, "ε2": 2.5}, "interband_ε2": {"0.5 eV": 27, "0.75 eV": 13, "1 eV": 5.5, "1.25 eV": 3.1, "1.5 eV": 1.8, "2 eV": 2.8, "3 eV": 2.4, "5 eV": 5.6}, "colour_CIELAB": {"L*": 50, "a*": 4, "b*": -3, "C*": 5}, "sunlight_absorbed_by_an_opaque_piece_percent": 76, "daylight_through_a_10_nm_film_percent": 75, "width_of_hyperbolic_range_eV": null, "absorption_of_a_small_sphere_in_water_um2_per_um3": {"400 to 700 nm": 6.2, "700 to 1350 nm": 10}, "mean_interband_ε2_from_800_to_2500_nm": 8.1}, "structure": {"cell": {"a": 6.317, "b": 6.34, "c": 2.979}, "sites": [["Rh", "2a", 0, 0, 0], ["Ge", "2c", 0.5, 0, 0.5], ["O", "4h", 0.2008, 0, 0.5], ["O", "4i", 0, 0.3132, 0]], "relaxed_in": "r²SCAN", "starting_structure": "a calculated one from the Open Quantum Materials Database"}, "ground_state": {"method": "r²SCAN", "program": "dft", "energy_above_hull_meV_per_atom": 69, "magnetic_order": "antiferromagnetic"}, "notes_on_the_results": {"notes": ["In this method it is a semimetal, whose few free carriers depend on how the Fermi level is smeared. Their plasma energy comes out about 0.8 eV (0.7 along a, 0.7 along b and 1.0 along c), which is too rough to count as a value, and the plasmon gets none either.", "Up to 8 eV, the mean ε₂ of the transitions between bands has local peaks of 3.0 at 2.1 eV and 7.8 at 4.6 eV. It is already over 1 at 0.3 eV, the lowest energy that is looked at, so no onset is given.", "At 633 nm, by axis, ε is 7.8 + 4.4i along a, 5.5 + 1.7i along b and 4.4 + 1.5i along c. Depending on the polarisation, it reflects 27% along a, 18% along b and 14% along c, a contrast of 13 points.", "Between 0.5 and 5 eV, a small sphere of it in water absorbs with its most prominent peak at 1.05 eV, where its cross-section for each volume is 20 μm² per μm³ and ε is −3.2 + 3.7i for the polarisation that absorbs most. By 5 eV that cross-section has risen further, to 31. The sphere's plasmon needs ε₁ near −3.5 and a small ε₂.", "From 0.65 eV to 0.72 eV the crystal is hyperbolic: ε₁ is negative for one polarisation and positive for another, and in both larger in size than ε₂. The loss matters least at 0.71 eV, where ε is 11 + 8.8i along a, 6.1 + 14i along b and −18 + 15i along c. Its lower end is set by the negative ε₁, and just beyond it ε is −23 + 23i along c. Its upper end is set by the positive ε₁, and just beyond it ε is 17 + 17i at 35° from a.", "The order of its spins splits polarisations that the structure makes alike, so its contrast between polarisations and any hyperbolic range may owe something to that order, and aren't given as values.", "The remaining notes are on the crystal's structure and ground state.", "Another structure of this formula, one from Alexandria in space group I4_1md, lies 47 meV per atom below the crystal.", "The ground state leaves out spin–orbit coupling, which is strong on Rh, and can change or remove the moments, and with them the order and any gap."]}, "run_times": {"this_property": ["r²SCAN single point with independent-particle optics (12 atoms, 720 k-points, 180-point k-mesh for the optics, 107 bands, k·p interpolation between the k-points, spin-polarised): 72 s on 16 vCPUs (Intel Xeon)."]}}